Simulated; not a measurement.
{"formula": "LuAcSe2", "space_group": "R-3m", "property": "band gap", "method": {"name": "HSE06, without phonons or spin–orbit coupling, but for the values that name the coupling", "program": "dft", "known_error": "In our tests HSE06 closed several narrow gaps, of up to 0.3 eV, and an optical one of 0.75 eV. A zero can also be false where the real crystal has a lower symmetry."}, "notes": ["The calculation keeps the crystal's symmetry, so it could miss a gap that needs orbitals or charges to order, or atoms to pair."], "structure": {"cell": {"a": 4.029, "c": 22.445}, "sites": [["Lu", "3a", 0, 0, 0], ["Ac", "3b", 0, 0, 0.5], ["Se", "6c", 0, 0, 0.2639]], "relaxed_in": "r²SCAN+rVV10", "starting_structure": "a calculated one from the Alexandria database"}, "values": {"band_gap_eV": 0.0, "band_gap_with_spin_orbit_eV": 0.0}, "ground_state": {"method": "r²SCAN+rVV10", "program": "dft", "energy_above_hull_meV_per_atom": 6, "band_gap_eV": 0.0, "band_gap_with_spin_orbit_eV": 0.0, "magnetic_order": "none"}, "notes_on_the_results": {"notes": ["When HSE06 is made self-consistent with spin–orbit coupling, there is still no gap."]}, "run_times": {"this_property": ["HSE06 single point with band energies (4 atoms, 196 k-points, bands at 7 k-points): 65 s on 16 vCPUs (Intel Xeon).", "r²SCAN+SOC single point with band energies (4 atoms, 256 k-points, with a search for the band edges over many further k-points): 2.4 min on 16 vCPUs (Intel Xeon).", "HSE06+SOC single point with band energies (4 atoms, 196 k-points, bands at 3 k-points): 4.0 h on 32 vCPUs (Intel Xeon).", "r²SCAN single point, 2 runs (4 atoms): 8 s (100 k-points) and 56 s (2,646 k-points) on 4 vCPUs (Intel Xeon).", "r²SCAN single point with band energies (4 atoms, 500 k-points, bands at 213 k-points): 23 s on 4 vCPUs (Intel Xeon).", "Together these used 131 vCPU-hours."]}}